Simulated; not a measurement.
{"formula": "TbRu2Si2", "space_group": "I4/mmm", "property": "Mössbauer parameters", "of": {"nucleus": "99Ru"}, "method": {"name": "r²SCAN", "program": "our DFT code", "known_error": "In our tests its isomer shifts missed 11 measured ones by 0.06 mm/s on average, of a range of 1.9."}, "notes": ["The parameters are for atoms at rest. Velocities are for the γ ray of 89.4 keV. The coupling is eQVzz, for the excited level's tabulated quadrupole moment Q of +231 mb (Stone, IAEA, INDC(NDS)-0833, 2021).", "The isomer shift is against Ru metal, from the density at the nucleus by a straight line that is fitted to the measured shifts of 11 sites. Four of those are complex ions, which we calculated in salts of our own choice. We haven't compared this nucleus's calculated couplings with measured ones. Any hyperfine field from the 4f moments of Tb is left out.", "The remaining notes are on the crystal's structure and ground state.", "Tb is calculated as trivalent, with its 4f electrons held in the core, so their moment and levels are left out. Its PAW file is pslibrary's, regenerated with an added f projector that was set by agreement with VASP."], "structure": {"cell": {"a": 4.167, "c": 9.544}, "sites": [["Tb", "2a", 0, 0, 0], ["Ru", "4d", 0, 0.5, 0.25], ["Si", "4e", 0, 0, 0.367]], "relaxed_in": "r²SCAN", "starting_structure": "a measured one from the Crystallography Open Database"}, "values": {"sites": {"Ru": {"isomer_shift_mm_per_s": -0.29, "quadrupole_coupling_mm_per_s": 0.47, "Vzz_1e21_V_per_m2": 6.1, "asymmetry": 0, "Vzz_axis": "along c"}}}, "ground_state": {"method": "r²SCAN", "program": "our DFT code", "energy_above_hull_meV_per_atom": 0, "magnetic_order_without_4f_moments": "none"}, "notes_on_the_results": {"notes": ["By Löwdin's projections, Ru's d orbitals hold 7.56 electrons, and dxy + dx²−y² − (dxz + dyz)/2 − dz² is −0.17, with z along the axis of Vzz. These counts move charge from anions to cations, so they compare only between sites with like neighbours, and to about 0.03 electron. A positive imbalance makes Vzz more positive, but uneven p orbitals, which aren't counted, often outweigh it."]}, "run_times": {"this_property": ["Our DFT code, r²SCAN single point with electric field gradients, 2 runs (5 atoms): 13 s (2,304 k-points) and 20 s (4,800 k-points) on 4 vCPUs (AMD EPYC).", "Our DFT code, r²SCAN single point (5 atoms, 1,152 k-points): 10 s on 4 vCPUs (AMD EPYC).", "Together these used 2.9 vCPU-minutes."]}}